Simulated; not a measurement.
{"formula": "BaMg4Ga", "space_group": "Pmma", "property": "Bader charges", "method": {"name": "r²SCAN, with Bader's analysis of the density", "program": "our DFT code", "known_error": "In our tests on over 100 crystals, our DFT code's and VASP's mean charges of an element differed by 0.01 e in the median, and by about 0.3 e at most, in perchlorates, where our DFT code's match a calculation with all the electrons."}, "notes": ["Sites are numbered by element in the order of the structure's list, and are given only where an element's atoms differ by 0.05 e or more.", "A Bader charge is not an oxidation state: in a salt it's usually smaller, and in an alloy it also counts how the atoms share the space.", "Our own script averages the atoms' charges, and gives any maximum of the density on a bond between two like atoms of a non-metal or metalloid to those atoms.", "Electrons between the atoms, as in an electride, count as an atom's unless the density has a maximum there."], "structure": {"cell": {"a": 8.642, "b": 4.57, "c": 8.299}, "sites": [["Ba", "2e", 0.25, 0, 0.3945], ["Mg", "2a", 0, 0, 0], ["Mg", "2f", 0.25, 0.5, 0.0436], ["Mg", "4j", 0.066, 0.5, 0.719], ["Ga", "2e", 0.25, 0, 0.8023]], "relaxed_in": "r²SCAN", "starting_structure": "a calculated one from the Alexandria database"}, "values": {"mean_charges_e": {"Ba": 1.04, "Mg": 0.64, "Ga": -3.58}, "charges_of_unlike_sites_e": {"Mg1": 1.13, "Mg2": 0.39, "Mg3": 0.51}, "mean_basin_volumes_Å3": {"Ba": 32.8, "Mg": 19.1, "Ga": 54.8}}, "ground_state": {"method": "r²SCAN", "program": "our DFT code", "energy_above_hull_meV_per_atom": 37, "magnetic_order": "none"}, "run_times": {"this_property": ["Our DFT code, r²SCAN single point with Bader charges (12 atoms, 270 k-points): 15 s on 16 vCPUs (AMD EPYC)."]}}